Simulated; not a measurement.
{"formula": "GdBiCu2O2S2", "space_group": "P4mm", "property": "Mössbauer parameters", "of": {"nucleus": "155Gd"}, "method": {"name": "r²SCAN", "program": "dft", "known_error": "In our tests its isomer shifts missed 17 measured ones by 0.02 mm/s on average, of a range of 0.7."}, "notes": ["The parameters are for atoms at rest. Velocities are for the γ ray of 86.5 keV. The coupling is eQVzz, for the ground level's tabulated quadrupole moment Q of +1270 mb (Stone, IAEA, INDC(NDS)-0833, 2021).", "The isomer shift is against a source in SmPd₃, from the density at the nucleus by a straight line that is fitted to the measured shifts of 17 sites. Thirteen of those sites are in closely related silicides, and none is in an oxide. In our tests on three metals, Vzz was 0.4 to 1.6 times the measured one.", "Spin–orbit coupling is left out, which can move the gradients at and beside Gd and Bi. In our tests it moved some heavy elements' by next to nothing, and Bi's in Bi₂Se₃ by over half.", "The gradients are those of the magnetic state, whose order, uneven filling of the orbitals or slight distortion can give a site a gradient or an asymmetry that the structure's symmetry forbids.", "The remaining notes are on the crystal's structure and ground state.", "r²SCAN binds monovalent Cu in oxides too weakly against divalent Cu and the metal, by about 0.1 eV for each Cu atom in our test against measurement. So it makes Cu₂O unstable against CuO and Cu, though the real one is stable.", "With spin–orbit coupling a gap in r²SCAN is usually too narrow, so it needn't be nearer the real one than the gap without.", "r²SCAN can choose the wrong magnetic order, or give one to a crystal that really has none."], "values": {"sites": {"Gd": {"isomer_shift_mm_per_s": 0.53, "quadrupole_coupling_mm_per_s": 3.13, "Vzz_1e21_V_per_m2": 7.12, "asymmetry": 0, "Vzz_axis": "along c"}}}, "structure": {"cell": {"a": 3.844, "c": 8.521}, "sites": [["Gd", "1a", 0, 0, 0], ["Bi", "1b", 0.5, 0.5, 0.2894], ["Cu", "2c", 0.5, 0, 0.6583], ["O", "2c", 0.5, 0, 0.1475], ["S", "1a", 0, 0, 0.4978], ["S", "1b", 0.5, 0.5, 0.8322]], "relaxed_in": "r²SCAN", "starting_structure": "a calculated one from the Open Quantum Materials Database"}, "ground_state": {"method": "r²SCAN", "program": "dft", "energy_above_hull_meV_per_atom": 4, "magnetic_order": "antiferromagnetic"}, "notes_on_the_results": {"notes": ["No hyperfine field is given, since in our tests at Eu and Gd its contact part was 3 to 8 times the whole measured field.", "The remaining notes are on the crystal's structure and ground state.", "At its size, the gap in r²SCAN is typically 20 to 40% too narrow, by our tests, and can be under half the real one."]}, "run_times": {"this_property": ["r²SCAN single point with electric field gradients (16 atoms, 150 k-points, spin-polarised): 2.9 min on 4 vCPUs (Intel Xeon)."]}}